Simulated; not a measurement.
{"formula": "MgZn2Br6", "space_group": "C2/c", "property": "relaxed structure and formation energy", "method": {"name": "r²SCAN+rVV10", "program": "dft"}, "notes": ["The hull is built from a list of measured and predicted phases of these elements, in the same method. Most of those were relaxed by a learned potential and then loosely by DFT, which in a few left the potential's cell as it was.", "A label such as Br1 counts that element's sites, in the structure's order.", "The formation energy is relative to hcp Mg, hcp Zn and solid Br₂.", "Our list of phases has no other structure of this formula, so none was compared.", "The gap of a halide in r²SCAN+rVV10 is typically 25 to 35% too narrow, by our tests."], "caution": "Some of these results are doubtful; see the notes after them.", "values": {"formation_energy_eV_per_atom": -1.21, "energy_above_hull_meV_per_atom": 34, "cohesive_energy_eV_per_atom": 2.77, "band_gap_eV": 3.59, "gap_is_direct": true, "least_direct_gap_eV": 3.59, "density_g_per_cm3": 4.32, "volume_Å3_per_atom": 27.13, "magnetic_order": "none", "dimensions_of_bonding": 3, "is_polar": false, "nearest_neighbours_Å": {"Zn–Br": 2.39, "Mg–Br": 2.58}, "neighbours": {"Mg": "6 Br (2 at 2.58, 2 at 2.69 and 2 at 2.80 Å) [MgBr₆ octahedron, angles 81 to 100°]", "Zn": "4 Br at 2.39 to 2.47 Å [ZnBr₄ tetrahedron]", "Br1": "1 Zn at 2.47 Å and 2 Mg at 2.69 and 2.80 Å", "Br2": "1 Zn at 2.39 Å and 1 Mg at 2.58 Å", "Br3": "2 Zn at 2.40 and 2.41 Å (108° apart)"}, "shortest_distances_of_other_pairs_Å": {"Zn–Zn": 3.9}, "lowest_mixture_of_other_formulas": [{"formula": "ZnBr2", "space_group": "I4_1/acd", "share_of_atoms": 0.667, "formation_energy_eV_per_atom": -1.011, "structure_is_from": "the Materials Project"}, {"formula": "MgBr2", "space_group": "P-3m1", "share_of_atoms": 0.333, "formation_energy_eV_per_atom": -1.71, "structure_is_from": "the Materials Project"}], "energy_above_that_mixture_meV_per_atom": 34}, "structure": {"cell": {"a": 12.689, "b": 11.53, "c": 6.79, "beta": 100.57}, "sites": [["Mg", "4e", 0, 0.1042, 0.25], ["Zn", "8f", 0.1868, 0.4169, 0.3184], ["Br", "8f", 0.115, 0.0793, 0.6227], ["Br", "8f", 0.128, 0.2489, 0.1229], ["Br", "8f", 0.1239, 0.4117, 0.6303]], "relaxed_in": "r²SCAN+rVV10", "before_relaxation": {"source": "a calculated one from the Alexandria database", "space_group": "C2/c", "cell": {"a": 14.148, "b": 14.548, "c": 6.769, "beta": 114.27}, "sites": [["Mg", "4e", 0, 0.2144, 0.25], ["Zn", "8f", 0.2245, 0.4222, 0.3638], ["Br", "8f", 0.0968, 0.1129, 0.5765], ["Br", "8f", 0.1157, 0.3037, 0.1174], ["Br", "8f", 0.1857, 0.4268, 0.6829]]}}, "notes_on_the_results": {"notes": ["DFT reaches this structure both by itself and after a learned potential has taken the relaxation's first steps. No distortion of lower symmetry was looked for, except any that an order of spins or orbitals brings, so the crystal may be unstable against one.", "The crystal's relaxation moved far from the starting structure.", "Through its 6 Br, Mg shares edges with 2 Mg, and corners with 6 Zn. Through its 4 Br, Zn shares corners with 3 Mg and 2 Zn (Zn–Br–Zn 108°).", "No moments survive from a start with parallel spins.", "The band gap is direct, at Γ."], "on_the_method": {"known_error": "On compounds with a large volume per atom in our tests, it missed measured formation enthalpies by 0.06 eV per atom and volumes by 1.7% on average. Its competing phases and elements may have used any of our builds. Put on one zero, their energies agreed within 0.13 meV per atom in nine of ten, but about one magnetic run in fifty ended in another state."}}, "run_times": {"relaxation_and_ground_state": ["The learned potential PET-MAD, first guess at the structure, which DFT may not use (18 atoms): 17 s on 4 vCPUs (Intel Xeon).", "r²SCAN+rVV10 single point, 3 runs (18 atoms): from 9 s (18 k-points, spin-polarised) to 10 s (90 k-points) on 16 vCPUs (Intel Xeon), summing to 29 s.", "r²SCAN+rVV10 relaxation, 4 runs (18 atoms): from 7 s (24 k-points, 2 steps) to 21 s (18 k-points, 14 steps) on 16 vCPUs (Intel Xeon), summing to 54 s.", "r²SCAN+rVV10 single point with band energies, 2 runs (18 atoms, 24 k-points): 7 s (bands at 22 k-points) and 10 s (bands at 67 k-points) on 16 vCPUs (Intel Xeon).", "Together these used 28 vCPU-minutes."]}}